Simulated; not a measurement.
{"series": "Capture at the (+1/0) level of C_Si in SiGe, ordered as zinc blende (the real alloy is random), alone and with a neighbouring defect", "what_changes": "the neighbour", "about": "These values are gathered from the members' own records, and the series may have further members that aren't given here. A pair of members is compared in the methods that have both. The methods disagree on it if two put it in opposite orders, each by more than any stated margin, and it's otherwise too close to tell if one is within that margin. Signs are counted likewise. A percentage is null where the mean size is within the margin. Agreement between methods doesn't show that they're right.", "quantities": [{"quantity": "the level above the valence band, in eV", "methods_and_checks": ["DFT, in supercells of 120 to 224 sites, with the screened hybrid HSE06, r²SCAN with 1/ε∞ of exact exchange (DD-r²SCAN), the middle-range hybrid HISS and plain r²SCAN. Each has its own band edges and its own curves, along the line between the two charges' minima. A small v is a vacancy. HSE06's levels passed their lab check, missing 55 measured ones, mostly in Si, Ge and GaN, by 0.13 eV on average (10% of the gap), while HISS's and r²SCAN's failed it. HSE06's differences within a host missed by 0.14 eV, nearly their own mean size, its only three in oxides were about 0.4 eV too shallow, and no gate oxide or silicon nitride was checked."], "members": [{"member": "C_Si–v_Si", "note": "Its own record has further notes. It's outside the gap in r²SCAN. The search for starts, in HSE06 or r²SCAN, met a state well under its own lowest C_Si–v_Si(0), at this charge or another, in which the host had rearranged further or another defect had formed. That state wasn't taken as a start.", "HSE06": 0.1, "r²SCAN": -0.05}, {"member": "C_Si–H_i", "note": "Its own record has further notes. It's outside the gap in r²SCAN. The search for starts, in HSE06 or r²SCAN, met a state well under its own lowest C_Si–H_i(+1), at this charge or another, in which the host had rearranged further or another defect had formed. That state wasn't taken as a start.", "HSE06": 0.17, "DD-r²SCAN": 0.08, "HISS": 0.27, "r²SCAN": -0.04}, {"member": "C_Si–F_i", "note": "0 is never the stable charge. Its own record has further notes."}, {"member": "C_Si–P_Ge", "note": "Its own record has further notes. The search for starts, in HSE06 or r²SCAN, met a state well under its own lowest C_Si–P_Ge(+1), at this charge or another, in which the host had rearranged further or another defect had formed. That state wasn't taken as a start. The search for starts, in HSE06 or r²SCAN, met a state well under its own lowest C_Si–P_Ge(0), at this charge or another, in which the host had rearranged further or another defect had formed. That state wasn't taken as a start.", "HSE06": 0.61, "DD-r²SCAN": 0.44, "HISS": 0.61, "r²SCAN": 0.31}]}, {"quantity": "the mean of the two charges' relaxation energies, in eV", "methods_and_checks": ["DFT, in supercells of 120 to 224 sites, with the screened hybrid HSE06, r²SCAN with 1/ε∞ of exact exchange (DD-r²SCAN), the middle-range hybrid HISS and plain r²SCAN. Each has its own band edges and its own curves, along the line between the two charges' minima. A small v is a vacancy. These missed their lab check: 20 in HSE06, mostly in GaN, were too large by 0.17 eV on average (53% of their mean), as an offset and not a factor, though changes within a host were good to 28%."], "members": [{"member": "C_Si–v_Si", "note": "Its own record has further notes.", "r²SCAN": 0.07}, {"member": "C_Si–H_i", "note": "Its own record has further notes.", "DD-r²SCAN": 0.1, "HISS": 0.13, "r²SCAN": 0.09}, {"member": "C_Si–F_i", "note": "0 is never the stable charge. Its own record has further notes.", "HSE06": 0.26, "DD-r²SCAN": 0.27, "HISS": 0.3, "r²SCAN": 0.23}, {"member": "C_Si–P_Ge", "note": "Its own record has further notes. HSE06's, DD-r²SCAN's, HISS's and r²SCAN's rest on an extended curve.", "DD-r²SCAN": 0.72, "HISS": 0.95, "r²SCAN": 0.6}]}, {"quantity": "the classical barrier to capturing an electron, in eV, where the level is in the gap and the curves give one under 2.5", "methods_and_checks": ["DFT, in supercells of 120 to 224 sites, with the screened hybrid HSE06, r²SCAN with 1/ε∞ of exact exchange (DD-r²SCAN), the middle-range hybrid HISS and plain r²SCAN. Each has its own band edges and its own curves, along the line between the two charges' minima. A small v is a vacancy. These missed their lab check: half of 16 in HSE06 were 0.12 to 2.3 eV where the measured activation energy is under 0.09, so a high one doesn't show that the real capture is slow."], "members": [{"member": "C_Si–v_Si", "note": "Its own record has further notes. HSE06's is not found, as too few points count."}, {"member": "C_Si–H_i", "note": "Its own record has further notes. HSE06's is not found, as the level stops moving."}, {"member": "C_Si–F_i", "note": "0 is never the stable charge. Its own record has further notes. HSE06's, DD-r²SCAN's, HISS's and r²SCAN's rest on an extended curve.", "HSE06": 0.03, "DD-r²SCAN": 0.07, "HISS": 0.02, "r²SCAN": 0.03}, {"member": "C_Si–P_Ge", "note": "Its own record has further notes. HSE06's, DD-r²SCAN's, HISS's and r²SCAN's rest on an extended curve.", "HSE06": 0.03, "DD-r²SCAN": 0.0, "HISS": 0.04, "r²SCAN": 0.02}], "agreement": {"margin": 0.03, "all methods": {"on_each_member's_sign": {"agree": 0, "disagree": 0, "too_close_to_tell": 2}, "on_each_pair's_order": {"agree": 0, "disagree": 0, "too_close_to_tell": 1}}, "DD-r²SCAN against HSE06": {"on_each_member's_sign": {"agree": 0, "disagree": 0, "too_close_to_tell": 2}, "on_each_pair's_order": {"agree": 0, "disagree": 0, "too_close_to_tell": 1}, "mean_difference": 0.005, "mean_absolute_difference_as_percent_of_the_mean_size": null, "mean_absolute_difference_in_changes_between_members_as_percent_of_their_mean_size": null}, "HISS against HSE06": {"on_each_member's_sign": {"agree": 0, "disagree": 0, "too_close_to_tell": 2}, "on_each_pair's_order": {"agree": 0, "disagree": 0, "too_close_to_tell": 1}, "mean_difference": 0.0, "mean_absolute_difference_as_percent_of_the_mean_size": null, "mean_absolute_difference_in_changes_between_members_as_percent_of_their_mean_size": null}, "r²SCAN against HSE06": {"on_each_member's_sign": {"agree": 0, "disagree": 0, "too_close_to_tell": 2}, "on_each_pair's_order": {"agree": 0, "disagree": 0, "too_close_to_tell": 1}, "mean_difference": -0.005, "mean_absolute_difference_as_percent_of_the_mean_size": null, "mean_absolute_difference_in_changes_between_members_as_percent_of_their_mean_size": null}}}, {"quantity": "the classical barrier to capturing a hole, in eV, where the level is in the gap and the curves give one under 2.5", "methods_and_checks": ["DFT, in supercells of 120 to 224 sites, with the screened hybrid HSE06, r²SCAN with 1/ε∞ of exact exchange (DD-r²SCAN), the middle-range hybrid HISS and plain r²SCAN. Each has its own band edges and its own curves, along the line between the two charges' minima. A small v is a vacancy. These missed their lab check: half of 16 in HSE06 were 0.12 to 2.3 eV where the measured activation energy is under 0.09, so a high one doesn't show that the real capture is slow."], "members": [{"member": "C_Si–v_Si", "note": "Its own record has further notes.", "HSE06": 0.0}, {"member": "C_Si–H_i", "note": "Its own record has further notes.", "HSE06": 0.0, "DD-r²SCAN": 0.0, "HISS": 0.02}, {"member": "C_Si–F_i", "note": "0 is never the stable charge. Its own record has further notes. r²SCAN's rests on an extended curve.", "r²SCAN": 0.04}, {"member": "C_Si–P_Ge", "note": "Its own record has further notes.", "HSE06": 0.07}]}]}